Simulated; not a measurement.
{"series": "Monolayers with a vacancy on the site of an anion beside a vacancy on the site of an anion", "what_changes": "the host", "about": "These values are gathered from the members' own records, and the series may have further members that aren't given here. A pair of members is compared in the methods that have both. The methods disagree on it if two put it in opposite orders, each by more than any stated margin, and it's otherwise too close to tell if one is within that margin. Signs are counted likewise. A percentage is null where the mean size is within the margin. Agreement between methods doesn't show that they're right.", "quantities": [{"quantity": "the neutral defect's formation energy, with every element from its own phase, in eV", "methods_and_checks": ["Plane-wave DFT, of single defects or pairs in free-standing monolayers, in cells of 72 to 252 sites at Γ, with no spin–orbit coupling. Each charge's lowest shape and spin was searched for, and charged cells are corrected to a lone defect. HSE06, r²SCAN+rVV10 and rev-vdW-DF2 are relaxed on their own lattices. The screened hybrid, whose exact exchange follows the sheet's screening, is a single point on HSE06's structure. X_Y is X on a site of Y, v a vacancy, ad an adatom and i an interstitial. The levels missed their lab check, by about 15% of the gap against 12 that were measured on substrates, and ordered those no better than chance. HSE06's type of doping was right in 24 of 26 cases. No formation energy was checked against a measurement."], "members": [{"member": "v_N–v_N in h-BN", "note": "The defect bends or strains the whole cell, so its energies depend on the cell's size, and a substrate would change them.", "HSE06": 12.36, "r²SCAN+rVV10": 12.61, "rev-vdW-DF2": 12.01}, {"member": "v_Se–v_Se in PdSe₂", "HSE06": 4.78, "r²SCAN+rVV10": 4.64, "rev-vdW-DF2": 4.13}, {"member": "v_S–v_S in PdS₂", "HSE06": 4.64, "r²SCAN+rVV10": 4.6, "rev-vdW-DF2": 4.18}], "agreement": {"margin": 0.1, "all methods": {"on_each_member's_sign": {"agree": 3, "disagree": 0}, "on_each_pair's_order": {"agree": 2, "disagree": 0, "too_close_to_tell": 1}}, "r²SCAN+rVV10 against HSE06": {"on_each_member's_sign": {"agree": 3, "disagree": 0}, "on_each_pair's_order": {"agree": 2, "disagree": 0, "too_close_to_tell": 1}, "mean_difference": 0.0233, "mean_absolute_difference_as_percent_of_the_mean_size": 2.0, "mean_absolute_difference_in_changes_between_members_as_percent_of_their_mean_size": 5.1}, "rev-vdW-DF2 against HSE06": {"on_each_member's_sign": {"agree": 3, "disagree": 0}, "on_each_pair's_order": {"agree": 2, "disagree": 0, "too_close_to_tell": 1}, "mean_difference": -0.487, "mean_absolute_difference_as_percent_of_the_mean_size": 6.7, "mean_absolute_difference_in_changes_between_members_as_percent_of_their_mean_size": 3.9}}}, {"quantity": "the (+1/0) level, in eV above the middle of each method's own gap", "methods_and_checks": ["Plane-wave DFT, of single defects or pairs in free-standing monolayers, in cells of 72 to 252 sites at Γ, with no spin–orbit coupling. Each charge's lowest shape and spin was searched for, and charged cells are corrected to a lone defect. HSE06, r²SCAN+rVV10 and rev-vdW-DF2 are relaxed on their own lattices. The screened hybrid, whose exact exchange follows the sheet's screening, is a single point on HSE06's structure. X_Y is X on a site of Y, v a vacancy, ad an adatom and i an interstitial. The levels missed their lab check, by about 15% of the gap against 12 that were measured on substrates, and ordered those no better than chance. HSE06's type of doping was right in 24 of 26 cases. No formation energy was checked against a measurement."], "members": [{"member": "v_N–v_N in h-BN", "note": "HSE06's gap is 5.67 eV.", "HSE06": -2.13, "screened hybrid": -1.86, "r²SCAN+rVV10": -2.25, "rev-vdW-DF2": -2.13}, {"member": "v_Se–v_Se in PdSe₂", "note": "HSE06's gap is 2.21 eV.", "HSE06": -0.63, "screened hybrid": -0.66, "r²SCAN+rVV10": -0.74, "rev-vdW-DF2": -0.72}, {"member": "v_S–v_S in PdS₂", "note": "HSE06's gap is 2.19 eV.", "HSE06": -0.74, "screened hybrid": -0.76, "r²SCAN+rVV10": -0.82, "rev-vdW-DF2": -0.82}], "agreement": {"margin": 0.1, "all methods": {"on_each_member's_sign": {"agree": 3, "disagree": 0}, "on_each_pair's_order": {"agree": 2, "disagree": 0, "too_close_to_tell": 1}}, "screened hybrid against HSE06": {"on_each_member's_sign": {"agree": 3, "disagree": 0}, "on_each_pair's_order": {"agree": 2, "disagree": 0, "too_close_to_tell": 1}, "mean_difference": 0.0733, "mean_absolute_difference_as_percent_of_the_mean_size": 9.1, "mean_absolute_difference_in_changes_between_members_as_percent_of_their_mean_size": 20.0}, "r²SCAN+rVV10 against HSE06": {"on_each_member's_sign": {"agree": 3, "disagree": 0}, "on_each_pair's_order": {"agree": 2, "disagree": 0, "too_close_to_tell": 1}, "mean_difference": -0.103, "mean_absolute_difference_as_percent_of_the_mean_size": 8.9, "mean_absolute_difference_in_changes_between_members_as_percent_of_their_mean_size": 2.7}, "rev-vdW-DF2 against HSE06": {"on_each_member's_sign": {"agree": 3, "disagree": 0}, "on_each_pair's_order": {"agree": 2, "disagree": 0, "too_close_to_tell": 1}, "mean_difference": -0.0567, "mean_absolute_difference_as_percent_of_the_mean_size": 4.9, "mean_absolute_difference_in_changes_between_members_as_percent_of_their_mean_size": 6.0}}}, {"quantity": "the (0/-1) level, in eV above the middle of each method's own gap", "methods_and_checks": ["Plane-wave DFT, of single defects or pairs in free-standing monolayers, in cells of 72 to 252 sites at Γ, with no spin–orbit coupling. Each charge's lowest shape and spin was searched for, and charged cells are corrected to a lone defect. HSE06, r²SCAN+rVV10 and rev-vdW-DF2 are relaxed on their own lattices. The screened hybrid, whose exact exchange follows the sheet's screening, is a single point on HSE06's structure. X_Y is X on a site of Y, v a vacancy, ad an adatom and i an interstitial. The levels missed their lab check, by about 15% of the gap against 12 that were measured on substrates, and ordered those no better than chance. HSE06's type of doping was right in 24 of 26 cases. No formation energy was checked against a measurement."], "members": [{"member": "v_N–v_N in h-BN", "note": "HSE06's gap is 5.67 eV.", "HSE06": 1.65, "screened hybrid": 1.8, "r²SCAN+rVV10": 1.23, "rev-vdW-DF2": 1.43}, {"member": "v_Se–v_Se in PdSe₂", "note": "HSE06's gap is 2.21 eV. At the charge -1, r²SCAN+rVV10 has another shape or spin than HSE06, and rev-vdW-DF2 starts from that.", "HSE06": 0.58, "screened hybrid": 0.56, "r²SCAN+rVV10": 0.52, "rev-vdW-DF2": 0.5}, {"member": "v_S–v_S in PdS₂", "note": "HSE06's gap is 2.19 eV.", "HSE06": 0.68, "screened hybrid": 0.65, "r²SCAN+rVV10": 0.55, "rev-vdW-DF2": 0.51}], "agreement": {"margin": 0.1, "all methods": {"on_each_member's_sign": {"agree": 3, "disagree": 0}, "on_each_pair's_order": {"agree": 2, "disagree": 0, "too_close_to_tell": 1}}, "screened hybrid against HSE06": {"on_each_member's_sign": {"agree": 3, "disagree": 0}, "on_each_pair's_order": {"agree": 2, "disagree": 0, "too_close_to_tell": 1}, "mean_difference": 0.0333, "mean_absolute_difference_as_percent_of_the_mean_size": 6.9, "mean_absolute_difference_in_changes_between_members_as_percent_of_their_mean_size": 16.8}, "r²SCAN+rVV10 against HSE06": {"on_each_member's_sign": {"agree": 3, "disagree": 0}, "on_each_pair's_order": {"agree": 2, "disagree": 0, "too_close_to_tell": 1}, "mean_difference": -0.203, "mean_absolute_difference_as_percent_of_the_mean_size": 21.0, "mean_absolute_difference_in_changes_between_members_as_percent_of_their_mean_size": 33.6}, "rev-vdW-DF2 against HSE06": {"on_each_member's_sign": {"agree": 3, "disagree": 0}, "on_each_pair's_order": {"agree": 2, "disagree": 0, "too_close_to_tell": 1}, "mean_difference": -0.157, "mean_absolute_difference_as_percent_of_the_mean_size": 16.2, "mean_absolute_difference_in_changes_between_members_as_percent_of_their_mean_size": 13.1}}}]}